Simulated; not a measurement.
{"formula": "KCaF3", "space_group": "Pm-3m", "property": "band gap", "method": {"name": "HSE06, without phonons or spin–orbit coupling, but for the values that name the coupling", "program": "dft"}, "notes": ["The remaining notes are on the crystal's structure and ground state.", "A real form can lie above another if it is made at high pressure or temperature. DFT can also misrank two forms, as r²SCAN puts rutile above anatase, and hcp Co above bcc."], "caution": "The crystal's structure or ground state is in some doubt; see the notes after the results.", "structure": {"cell": {"a": 4.416}, "sites": [["K", "1a", 0, 0, 0], ["Ca", "1b", 0.5, 0.5, 0.5], ["F", "3c", 0, 0.5, 0.5]], "relaxed_in": "r²SCAN", "starting_structure": "a calculated one from the Materials Project"}, "values": {"band_gap_eV": 8.37, "gap_type": "indirect", "valence_top_at": "R", "conduction_bottom_at": "Γ", "least_direct_gap_eV": 8.54, "least_direct_gap_at": "Γ", "band_gap_with_spin_orbit_eV": 8.36}, "measured": ["Measured on KCaF3 (Pnma): band gap 10.86 eV."], "ground_state": {"method": "r²SCAN", "program": "dft", "energy_above_hull_meV_per_atom": 30, "band_gap_eV": 7.14, "magnetic_order": "none"}, "notes_on_the_results": {"notes": ["The gap with spin–orbit coupling is HSE06's, less the 0.01 eV that the coupling takes from the gap in r²SCAN on this structure.", "The remaining notes are on the crystal's structure and ground state.", "Another structure of this formula, one from the Materials Project in space group Pnma, lies 29 meV per atom below the crystal."], "on_the_method": {"known_error": "In our tests on 19 halides to which it gave over 6 eV, HSE06 was 2 eV narrower than the measured gap on average."}}, "run_times": {"this_property": ["HSE06 single point with band energies (5 atoms, 54 k-points, bands at 2 k-points): 7 s on 16 vCPUs (AMD EPYC).", "r²SCAN+SOC single point with band energies (5 atoms, 5×5×5 k-mesh, with a search for the band edges over many further k-points): 5 s on 16 vCPUs (AMD EPYC).", "Together these used 3.2 vCPU-minutes.", "Of these, the runs added for a study of the band edges with spin–orbit coupling (methods run: r²SCAN+SOC) used 80 vCPU-seconds.", "A calculation may also rest on runs that weren't added for it."]}}